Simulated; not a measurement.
{"formula": "C14H14Cl2CoN4", "space_group": "P2_1", "property": "electric field gradients and quadrupole couplings", "method": {"name": "r²SCAN+rVV10", "program": "dft", "known_error": "In our tests on 74 crystals, none a known magnet or with a U, 83 quadrupole couplings lay typically 10% from the measured ones, but small ones can be far off, and in four salts with nearly degenerate d orbitals Fe's Mössbauer splittings were mostly 1.6 to 3 times too large."}, "notes": ["The gradients are for atoms at rest. Vzz is the tensor's principal value of largest size. A coupling is the size of eQVzz/h, for the isotope's tabulated quadrupole moment Q (Stone, IAEA, INDC(NDS)-0833, 2021). A site's number counts its element's sites in the structure's order.", "The gradients are those of the magnetic state, whose order, uneven filling of the orbitals or slight distortion can give a site a gradient or an asymmetry that the structure's symmetry forbids. Where it makes a site's atoms differ, the largest is given. An NQR line leaves out the hyperfine field of that order, which would split it.", "Our tests had no ²H, and no ¹⁴N in a molecule. Where water or a CH₃, NH₃ or NH₄ group turns, a measured coupling is an average, and can be far smaller.", "The remaining notes are on the crystal's structure and ground state.", "Without a U, the gap in r²SCAN+rVV10 of a compound with moments on an open d shell can be several times too narrow.", "r²SCAN+rVV10 can choose the wrong magnetic order, or give one to a crystal that really has none."], "caution": "The crystal's structure or ground state is in some doubt; see the notes after the results.", "values": {"sites": {"Co": {"Vzz_1e21_V_per_m2": -4.52, "asymmetry": 0.61, "isotope": "59Co", "quadrupole_coupling_size_MHz": 45.9, "highest_NQR_line_MHz": 9.44}, "C1": {"Vzz_1e21_V_per_m2": -2.47, "asymmetry": 0.63}, "C2": {"Vzz_1e21_V_per_m2": 2.83, "asymmetry": 0.09}, "C3": {"Vzz_1e21_V_per_m2": 3.68, "asymmetry": 0.24}, "C4": {"Vzz_1e21_V_per_m2": 3.21, "asymmetry": 0.07}, "C5": {"Vzz_1e21_V_per_m2": 1.45, "asymmetry": 0.42}, "C6": {"Vzz_1e21_V_per_m2": 2.33, "asymmetry": 0.69}, "C7": {"Vzz_1e21_V_per_m2": -2.66, "asymmetry": 0.21}, "C8": {"Vzz_1e21_V_per_m2": -2.36, "asymmetry": 0.61}, "C9": {"Vzz_1e21_V_per_m2": 2.88, "asymmetry": 0.13}, "C10": {"Vzz_1e21_V_per_m2": 2.55, "asymmetry": 0.18}, "C11": {"Vzz_1e21_V_per_m2": 1.45, "asymmetry": 0.41}, "C12": {"Vzz_1e21_V_per_m2": 2.5, "asymmetry": 0.56}, "C13": {"Vzz_1e21_V_per_m2": -2.73, "asymmetry": 0.17}, "C14": {"Vzz_1e21_V_per_m2": 3.69, "asymmetry": 0.38}, "N1": {"Vzz_1e21_V_per_m2": 7.76, "asymmetry": 0.4, "isotope": "14N", "quadrupole_coupling_size_MHz": 3.83, "highest_NQR_line_MHz": 3.26}, "N2": {"Vzz_1e21_V_per_m2": -7.14, "asymmetry": 0.66, "isotope": "14N", "quadrupole_coupling_size_MHz": 3.53, "highest_NQR_line_MHz": 3.22}, "N3": {"Vzz_1e21_V_per_m2": 7.62, "asymmetry": 0.4, "isotope": "14N", "quadrupole_coupling_size_MHz": 3.76, "highest_NQR_line_MHz": 3.2}, "N4": {"Vzz_1e21_V_per_m2": -7.07, "asymmetry": 0.7, "isotope": "14N", "quadrupole_coupling_size_MHz": 3.5, "highest_NQR_line_MHz": 3.24}, "H1": {"Vzz_1e21_V_per_m2": 2.85, "asymmetry": 0.09, "isotope": "2H", "quadrupole_coupling_size_MHz": 0.197, "highest_NQR_line_MHz": 0.152}, "H2": {"Vzz_1e21_V_per_m2": 2.6, "asymmetry": 0.09, "isotope": "2H", "quadrupole_coupling_size_MHz": 0.18, "highest_NQR_line_MHz": 0.139}, "H3": {"Vzz_1e21_V_per_m2": 2.84, "asymmetry": 0.06, "isotope": "2H", "quadrupole_coupling_size_MHz": 0.196, "highest_NQR_line_MHz": 0.15}, "H4": {"Vzz_1e21_V_per_m2": 2.86, "asymmetry": 0.05, "isotope": "2H", "quadrupole_coupling_size_MHz": 0.197, "highest_NQR_line_MHz": 0.15}, "H5": {"Vzz_1e21_V_per_m2": 2.92, "asymmetry": 0.07, "isotope": "2H", "quadrupole_coupling_size_MHz": 0.202, "highest_NQR_line_MHz": 0.155}, "H6": {"Vzz_1e21_V_per_m2": 2.64, "asymmetry": 0.08, "isotope": "2H", "quadrupole_coupling_size_MHz": 0.183, "highest_NQR_line_MHz": 0.141}, "H7": {"Vzz_1e21_V_per_m2": 2.99, "asymmetry": 0.07, "isotope": "2H", "quadrupole_coupling_size_MHz": 0.207, "highest_NQR_line_MHz": 0.159}, "H8": {"Vzz_1e21_V_per_m2": 2.83, "asymmetry": 0.08, "isotope": "2H", "quadrupole_coupling_size_MHz": 0.195, "highest_NQR_line_MHz": 0.15}, "H9": {"Vzz_1e21_V_per_m2": 2.9, "asymmetry": 0.08, "isotope": "2H", "quadrupole_coupling_size_MHz": 0.201, "highest_NQR_line_MHz": 0.155}, "H10": {"Vzz_1e21_V_per_m2": 2.98, "asymmetry": 0.08, "isotope": "2H", "quadrupole_coupling_size_MHz": 0.206, "highest_NQR_line_MHz": 0.158}, "H11": {"Vzz_1e21_V_per_m2": 2.85, "asymmetry": 0.08, "isotope": "2H", "quadrupole_coupling_size_MHz": 0.197, "highest_NQR_line_MHz": 0.151}, "H12": {"Vzz_1e21_V_per_m2": 2.55, "asymmetry": 0.07, "isotope": "2H", "quadrupole_coupling_size_MHz": 0.176, "highest_NQR_line_MHz": 0.135}, "H13": {"Vzz_1e21_V_per_m2": 2.81, "asymmetry": 0.1, "isotope": "2H", "quadrupole_coupling_size_MHz": 0.194, "highest_NQR_line_MHz": 0.15}, "H14": {"Vzz_1e21_V_per_m2": 2.62, "asymmetry": 0.07, "isotope": "2H", "quadrupole_coupling_size_MHz": 0.181, "highest_NQR_line_MHz": 0.139}, "Cl1": {"Vzz_1e21_V_per_m2": 9.45, "asymmetry": 0.06, "Vzz_axis": "towards a neighbouring Co", "isotope": "35Cl", "quadrupole_coupling_size_MHz": 18.7, "highest_NQR_line_MHz": 9.34}, "Cl2": {"Vzz_1e21_V_per_m2": 9.19, "asymmetry": 0.08, "Vzz_axis": "towards a neighbouring Co", "isotope": "35Cl", "quadrupole_coupling_size_MHz": 18.2, "highest_NQR_line_MHz": 9.09}}}, "structure": {"cell": {"a": 7.492, "b": 10.869, "c": 8.911, "beta": 96.43}, "sites": [["Co", "2a", 0.1891, -0.001, 0.2993], ["C", "2a", 0.0558, 0.281, 0.7535], ["C", "2a", 0.1438, 0.4798, 0.231], ["C", "2a", 0.1454, 0.5552, 0.964], ["C", "2a", 0.1958, 0.4912, 0.3849], ["C", "2a", 0.1999, 0.2376, 0.8518], ["C", "2a", 0.2094, 0.5614, 0.1297], ["C", "2a", 0.2484, 0.3352, 0.9471], ["C", "2a", 0.2566, 0.9608, 0.6284], ["C", "2a", 0.3112, 0.5847, 0.4392], ["C", "2a", 0.3265, 0.6548, 0.1847], ["C", "2a", 0.3559, 0.8958, 0.7439], ["C", "2a", 0.3764, 0.6676, 0.3392], ["C", "2a", 0.4626, 0.8172, 0.6705], ["C", "2a", 0.4983, 0.7708, 0.3997], ["N", "2a", 0.0172, 0.3974, 0.7875], ["N", "2a", 0.1368, 0.4293, 0.9069], ["N", "2a", 0.2975, 0.924, 0.493], ["N", "2a", 0.4253, 0.8364, 0.5213], ["H", "2a", 0.0223, 0.7353, 0.3394], ["H", "2a", 0.0093, 0.5928, 0.9423], ["H", "2a", 0.053, 0.4063, 0.1907], ["H", "2a", 0.145, 0.4264, 0.4624], ["H", "2a", 0.1584, 0.0326, 0.6335], ["H", "2a", 0.2319, 0.6093, 0.8981], ["H", "2a", 0.2613, 0.1479, 0.8562], ["H", "2a", 0.3489, 0.5937, 0.5599], ["H", "2a", 0.3522, 0.9069, 0.8638], ["H", "2a", 0.3526, 0.3447, 0.0397], ["H", "2a", 0.3764, 0.7199, 0.1067], ["H", "2a", 0.3706, 0.2359, 0.5523], ["H", "2a", 0.4373, 0.2501, 0.2882], ["H", "2a", 0.4809, 0.3371, 0.6885], ["Cl", "2a", 0.0796, 0.1785, 0.3686], ["Cl", "2a", 0.3936, 0.024, 0.137]], "relaxed_in": "r²SCAN+rVV10", "starting_structure": "a measured one from the Crystallography Open Database"}, "ground_state": {"method": "r²SCAN+rVV10", "program": "dft", "energy_above_hull_meV_per_atom": 234, "magnetic_order": "ferromagnetic", "kind_of_order_is_decided_in_this_method": false}, "notes_on_the_results": {"notes": ["By Löwdin's projections, Cl1's p orbital along the axis of Vzz holds 1.78 electrons, and the two across it 1.94 each on average; Cl2's p orbital along the axis of Vzz holds 1.79 electrons, and the two across it 1.94 each on average. These counts move charge from anions to cations, so they compare only between sites with like neighbours, and to about 0.03 electron. In our tests an imbalance of under 0.2 electron followed the gradient poorly.", "The remaining notes are on the crystal's structure and ground state.", "The magnetic order is undecided, since the lowest states are too close to rank with confidence. The spins lie 7.3 Å or more apart and hardly couple, so they would be paramagnetic at all but the lowest temperatures."]}, "run_times": {"this_property": ["r²SCAN+rVV10 single point with electric field gradients (70 atoms, 60 k-points, spin-polarised): 3.5 min on 16 vCPUs (AMD EPYC).", "r²SCAN+rVV10 single point (70 atoms, 60 k-points, spin-polarised): 3.1 min on 16 vCPUs (AMD EPYC).", "Together these used 1.8 vCPU-hours."]}}